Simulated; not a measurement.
{"formula": "Ru4IrGa5", "space_group": "P4/mmm", "property": "electric field gradients and quadrupole couplings", "method": {"name": "r²SCAN", "program": "dft", "known_error": "These runs use the DFT code's usual PAW data, as the ground state did."}, "notes": ["The gradients are for atoms at rest. Vzz is the tensor's principal value of largest size. A coupling is the size of eQVzz/h, for the isotope's tabulated quadrupole moment Q (Stone, IAEA, INDC(NDS)-0833, 2021). A site's number counts its element's sites in the structure's order.", "Spin–orbit coupling is left out, which can move the gradients at and beside Ir. In our tests it moved some heavy elements' by next to nothing, and Bi's in Bi₂Se₃ by over half.", "The gradients are those of the magnetic state, whose order, uneven filling of the orbitals or slight distortion can give a site a gradient or an asymmetry that the structure's symmetry forbids. Where it makes a site's atoms differ, the largest is given. An NQR line leaves out the hyperfine field of that order, which would split it."], "caution": "The crystal's structure or ground state is in some doubt; see the notes after the results.", "structure": {"cell": {"a": 3, "c": 15.034}, "sites": [["Ru", "2g", 0, 0, 0.2006], ["Ru", "2g", 0, 0, 0.4003], ["Ir", "1a", 0, 0, 0], ["Ga", "1d", 0.5, 0.5, 0.5], ["Ga", "2h", 0.5, 0.5, 0.1038], ["Ga", "2h", 0.5, 0.5, 0.3011]], "relaxed_in": "r²SCAN", "starting_structure": "a calculated one from the Alexandria database"}, "values": {"sites": {"Ru1": {"Vzz_1e21_V_per_m2": 1.0, "asymmetry": 0.0, "isotope": "101Ru", "quadrupole_coupling_size_MHz": 11.1, "highest_NQR_line_MHz": 3.34}, "Ru2": {"Vzz_1e21_V_per_m2": null}, "Ir": {"Vzz_1e21_V_per_m2": -5.14, "asymmetry": 0.0, "Vzz_axis": "along c", "isotope": "191Ir", "quadrupole_coupling_size_MHz": 101, "highest_NQR_line_MHz": 50.7}, "Ga1": {"Vzz_1e21_V_per_m2": 0.09, "asymmetry": 0.0, "isotope": "69Ga", "quadrupole_coupling_size_MHz": 0.363, "highest_NQR_line_MHz": 0.182}, "Ga2": {"Vzz_1e21_V_per_m2": 0.1, "asymmetry": 0.0, "isotope": "69Ga", "quadrupole_coupling_size_MHz": 0.41, "highest_NQR_line_MHz": 0.205}, "Ga3": {"Vzz_1e21_V_per_m2": null}}}, "ground_state": {"method": "r²SCAN", "program": "dft", "energy_above_hull_meV_per_atom": 14, "magnetic_order": "ferromagnetic", "kind_of_order_is_decided_in_this_method": false}, "notes_on_the_results": {"notes": ["In 10²¹ V/m², Vzz comes out as −0.17 (asymmetry 0.00) at Ru2 and +0.1 (asymmetry 0.00) at Ga3. That isn't given as a value, since it changes much with the k-points.", "By Löwdin's projections in the DFT code, Ir's d orbitals hold 8.13 electrons, and dxy + dx²−y² − (dxz + dyz)/2 − dz² is −0.02, with z along the axis of Vzz. These counts move charge from anions to cations, so they compare only between sites with like neighbours, and to about 0.03 electron. A positive imbalance makes Vzz more positive, but uneven p orbitals, which aren't counted, often outweigh it.", "The gradient at Ir is less sure than the known error says.", "At Ru1, Ga1 and Ga2, a coarser mesh of k-points may change the gradient by up to a quarter, or by 0.04 × 10²¹ V/m² where it is small.", "The remaining notes are on the crystal's structure and ground state.", "The magnetic order is undecided, since the lowest states are too close to rank with confidence. DFT often gives a metal weak moments that the real one lacks, so this one's may not be real.", "Spin–orbit coupling takes the ground state's largest spin moment from 0.18 to 0.09 μB."]}, "run_times": {"this_property": ["r²SCAN single point with electric field gradients (10 atoms, 2,888 k-points, spin-polarised): 44 s on 16 vCPUs (Intel Xeon).", "r²SCAN single point with electric field gradients on a coarser k-mesh as a check (10 atoms, 1,350 k-points, spin-polarised): 2.6 min on 4 vCPUs (Intel Xeon).", "r²SCAN single point (10 atoms, 676 k-points, spin-polarised): 37 s on 16 vCPUs (AMD EPYC).", "Together these used 32 vCPU-minutes."]}}